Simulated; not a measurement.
{"formula": "HgCd2Te3", "space_group": "Cc", "property": "lattice thermal conductivity", "of": {"temperature_K": 300}, "method": {"name": "the phonons' Boltzmann equation with three-phonon, four-phonon and isotope scattering, and wave-like tunnelling between branches, on forces from r²SCAN+rVV10", "program": "The DFT code, phono3py 4.13 and FourPhonon 1.3, with our own scripts for the force constants", "known_error": "In our test of r²SCAN near 300 K on 7 crystals with such strongly damped phonons, it was typically a factor of 1.4 from the measured value, and mostly too low."}, "notes": ["Hg and Cd are ordered here on sites with like surroundings, over which a real sample may mix them at random. The conductivity is the ordered model's. Scattering by disorder is left out, so the disordered alloy's may be several times lower, above all where it mixes unlike masses.", "The conductivity is a mean over directions, for the perfect lattice as it is at 0 K, whether or not that survives to this temperature.", "The force constants were fitted to the forces in 142 randomly displaced supercells, with Born charges found by perturbation theory with r²SCAN.", "The strongest bonds set the cubic forces' share, which says little of a loosely held atom.", "The carriers' medians are weighted by the heat that each mode carries, and that of the free path needn't be the product of the other two. These medians follow whichever modes still carry the heat, so more scattering can raise them.", "Branches are counted from the lowest at each wavevector.", "The phonons' mesh has 810 wavevectors, and a listed mode's share of the heat is that of all its equivalent wavevectors together. The modes nearest Γ also stand for the longer waves that the mesh misses, so their shares, and those of the lowest frequencies, depend on the mesh. The four-phonon rates are sampled at random, so the lifetime and share of a mode that is scattered mostly that way can be far off.", "Tunnelling between branches is in the conductivity, and is left out of the shares of the heat and of the medians.", "This cell is nearly made up of copies of a smaller one, whose branches it folds together, so tunnelling's share isn't settled. In our test, on structures that a learned potential relaxed and with its forces, practically pure MgO, Si and AlN in cells of 16 to 64 atoms got 11 to 25% less conductivity than in their own cells, and up to 22% of it counted as tunnelling, against under 1%.", "An element's sites are numbered in the order in which the structure lists them.", "Wavevectors q are in the reciprocal axes of the conventional cell. After ≡ comes the shortest equivalent one.", "The values leave out spin–orbit coupling.", "The remaining notes are on the crystal's structure and ground state.", "The ground state's two gaps alone don't show whether spin–orbit coupling has inverted the bands.", "Without spin–orbit coupling, a narrow gap in r²SCAN+rVV10 of a compound of Sb, Te, Hg or Tl can be too wide as well as too narrow.", "With spin–orbit coupling a gap in r²SCAN+rVV10 is usually too narrow, unless the bands are inverted, so it needn't be nearer the real one than the gap without."], "caution": "Some of these results are doubtful; see the notes after them.", "values": {"conductivity_W_per_m_K": 0.86, "conductivity_by_axis_W_per_m_K": {"a": 0.89, "b": 0.8, "c": 0.92}, "principal_conductivities_W_per_m_K": [0.8, 0.84, 0.94], "isotopically_pure_conductivity_W_per_m_K": 0.86, "conductivity_in_100_nm_grains_W_per_m_K": 0.6, "conductivity_by_axis_within_one_100_nm_grain_W_per_m_K": {"a": 0.61, "b": 0.55, "c": 0.63}, "frequency_below_which_heat_is_carried_in_100_nm_grains_cm-1": {"50%": 29, "90%": 78}, "percent_of_heat_by_the_lowest_three_branches_in_100_nm_grains": 45, "lattice_thermal_diffusivity_mm2_per_s": 0.73, "isochoric_heat_capacity_MJ_per_m3_K": 1.17, "heat_carriers": {"median_free_path_nm": 37, "median_speed_km_per_s": 1.4, "median_lifetime_ps": 26, "percent_of_heat_capacity_that_carries_half_the_heat": 0.47}, "frequency_below_which_heat_is_carried_cm-1": {"50%": 16, "90%": 70}, "percent_of_heat_by_frequency_cm-1": {"0 to 10": 22, "10 to 20": 36, "20 to 30": 8, "30 to 40": 9, "40 to 50": 4, "50 to 60": 6, "60 to 70": 5, "70 to 80": 4, "80 to 90": 3, "over 90": 3}, "percent_of_heat_by_branch": {"1": 26, "2": 26, "3": 10, "4": 1, "5": 2, "6": 1, "7 to 36": 34}, "modes_that_carry_the_most_heat": [{"branch": 3, "at": "q = (0, 1/5, 0)", "equivalent_wavevectors": 2, "frequency_cm-1": 14, "speed_km_per_s": 2.9, "lifetime_ps": 66, "percent_of_heat": 3.5}, {"branch": 1, "at": "q = (1/9, 1/5, 0)", "equivalent_wavevectors": 4, "frequency_cm-1": 9, "speed_km_per_s": 1.6, "lifetime_ps": 110, "percent_of_heat": 2.9}, {"branch": 2, "at": "q = (0, 0, 1/9)", "equivalent_wavevectors": 2, "frequency_cm-1": 6, "speed_km_per_s": 1.3, "lifetime_ps": 280, "percent_of_heat": 2.8}, {"branch": 3, "at": "q = (1/9, 0, 0)", "equivalent_wavevectors": 2, "frequency_cm-1": 16, "speed_km_per_s": 3.2, "lifetime_ps": 44, "percent_of_heat": 2.7}, {"branch": 2, "at": "q = (1/9, 0, −1/9)", "equivalent_wavevectors": 2, "frequency_cm-1": 9, "speed_km_per_s": 1.5, "lifetime_ps": 170, "percent_of_heat": 2.4}, {"branch": 2, "at": "q = (0, 1/5, 1/9)", "equivalent_wavevectors": 4, "frequency_cm-1": 11, "speed_km_per_s": 1.7, "lifetime_ps": 84, "percent_of_heat": 2.4}, {"branch": 1, "at": "q = (0, 1/5, 1/9)", "equivalent_wavevectors": 4, "frequency_cm-1": 8, "speed_km_per_s": 1.5, "lifetime_ps": 92, "percent_of_heat": 2.2}, {"branch": 2, "at": "q = (1/9, 1/5, −1/9)", "equivalent_wavevectors": 4, "frequency_cm-1": 10, "speed_km_per_s": 1.3, "lifetime_ps": 120, "percent_of_heat": 2.2}], "heat_capacity_weighted_anharmonic_linewidth_percent_of_frequency": 5.0, "that_linewidth_without_four_phonon_scattering_percent": 3.3, "cubic_forces_at_classical_thermal_displacements_percent_of_harmonic": 25, "four_phonon_percent_of_heat_carrying_phonons_scattering": 34, "tunnelling_percent_of_conductivity": null}, "structure": {"cell": {"a": 7.985, "b": 13.828, "c": 7.989, "beta": 109.52}, "sites": [["Hg", "4a", 0, 0.0832, 0], ["Cd", "4a", -0.0007, 0.4168, 0.0005], ["Cd", "4a", 0.0005, 0.25, 0.5005], ["Te", "4a", 0.3751, 0.2497, 0.6261], ["Te", "4a", 0.3744, 0.4164, 0.1247], ["Te", "4a", 0.3759, 0.0835, 0.126]], "relaxed_in": "r²SCAN+rVV10", "starting_structure": "a calculated one from the Alexandria database"}, "ground_state": {"method": "r²SCAN+rVV10", "program": "dft", "energy_above_hull_meV_per_atom": 4, "magnetic_order": "none"}, "notes_on_the_results": {"notes": ["The direction of the lowest principal value lies along b.", "The conductivity would be 72% higher without four-phonon scattering, and 1% lower in the relaxation-time approximation. The rise without four-phonon scattering is more than those collisions' share suggests, partly since it rests on modes with little other scattering, which are sampled coarsely.", "Our own correction for the longest sound waves, which phono3py's mesh samples poorly, gives 13% of the conductivity.", "The grains' walls are taken to scatter every phonon. The conductivity in grains includes 0.12 W/(m K) of tunnelling, which was calculated again with the walls' scattering added to the modes' widths. The values by axis within one grain include tunnelling.", "Tunnelling isn't calculated again for the mean values without four-phonon scattering and with one isotope of each element, but is held at 0.11 W/(m K).", "By the fitted force constants, the lowest optical mode at Γ is 20 cm⁻¹, moving the atoms mostly along a, with 56% of its kinetic energy on Hg, 31% on Te (20% on Te3) and 13% on Cd; and the lowest mode of the waves that double the cell, at the zone-boundary point q = (1, 0, 0) ≡ (0, 1, 0), is 18 cm⁻¹, with 64% of its kinetic energy on Hg and 30% on Te (24% on Te2). Under 40 cm⁻¹ the fit can be off by tens of cm⁻¹, and can hide a weak instability. A mode can be low because its atoms are heavy, so these shares needn't show which atom is held most loosely.", "At 300 K its phonons are strongly damped. Heat then also shifts their frequencies, which is left out, and can change the value by a third or more.", "A separate calculation of its harmonic spectrum, by frozen waves, found no imaginary mode at its own wavevectors."]}, "run_times": {"this_property": ["Drawing of randomly displaced supercells: 1 s on 4 vCPUs (AMD EPYC).", "r²SCAN+rVV10 single point, 146 runs: from 8 s (36 atoms, 4 k-points) to 57 s (60 atoms, 12 k-points) on 16 vCPUs (AMD EPYC), summing to 46 min.", "r²SCAN DFPT permittivity and Born charges with their ground state (12 atoms, 96 k-points, further k-points of its own for the field's response): 4.5 min on 16 vCPUs (AMD EPYC).", "phono3py and FourPhonon, phonon Boltzmann transport with three-phonon scattering and randomly sampled four-phonon processes, after a fit of force constants to given forces (12 atoms, 810 three-phonon q-points): 8.7 min on 16 vCPUs (AMD EPYC).", "Together these used 16 vCPU-hours."]}}